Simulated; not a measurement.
{"formula": "HgCd4O5", "space_group": "C2/m", "property": "orbital make-up of the electronic states", "method": {"name": "r²SCAN, with Löwdin's projections of the states", "program": "our DFT code", "known_error": "In our tests on 61 crystals, our DFT code and VASP agreed within 0.05 eV on a centre and 1 point on a share nine times in ten, but another choice of orbitals often changes a share by 10 to 60% of itself, and typically moves a centre by 0.1 eV, or by 0.3 for an early metal's d and 0.7 for a metal's p."}, "notes": ["Our DFT code projects the states on free atoms' orbitals, made orthogonal by Löwdin's method, and our own script averages over energy, so counts and shares are approximate.", "A shell's centre is the mean energy of the middle 80% of its filled states, over all its element's atoms, and its marks are the means around their 10% and 90% points. Its count includes its share of the bonds, so a formally empty shell has one too.", "What a shell has below the lowest energy that is counted, as in the 2s bands of N, O and F, is left out, so its count can be short.", "In our tests against measurement (in arXiv:1505.05245 and arXiv:2007.11150), r²SCAN put the d states of Zn and Cd 1.6 to 3.2 eV too high.", "Energies are from the Fermi level, and states are counted down to −12 eV, or −17 for Hg 5d and Cd 4d. A shell may have gaps between its marks, so its centre is a mean and needn't be a level. Weight in a distant band can pull a mark far out, and the centre too.", "Densities of states are of both spins, and are converged to about 5%, except beside narrow peaks and in dips. Those at the Fermi level are averaged over about 0.1 eV, so beside a steep edge they take in its tail.", "The rest of the states lies in shells that aren't named, such as most elements' outer s, or in no orbital, as between the atoms. Most metals' empty p shells aren't projected on, so their neighbours' counts and shares take in part of that weight.", "These states are calculated without spin–orbit coupling, which would split Hg 5d."], "caution": "The crystal's structure or ground state is in some doubt; see the notes after the results.", "structure": {"cell": {"a": 11.124, "b": 3.349, "c": 8.218, "beta": 119.73}, "sites": [["Hg", "2a", 0, 0, 0], ["Cd", "4i", 0.2022, 0, 0.7983], ["Cd", "4i", 0.4023, 0, 0.6011], ["O", "2c", 0, 0, 0.5], ["O", "4i", 0.2018, 0, 0.3059], ["O", "4i", 0.3947, 0, 0.1059]], "relaxed_in": "r²SCAN", "starting_structure": "a calculated one from the Alexandria database"}, "values": {"filled_shells": {"Hg 5d": {"electrons_per_atom": 9.9, "centre_eV": -5.34, "lower_mark_eV": -6.3, "upper_mark_eV": -2.9}, "Cd 4d": {"electrons_per_atom": 9.9, "centre_eV": -6.88, "lower_mark_eV": -7.4, "upper_mark_eV": -5.4}, "O 2p": {"electrons_per_atom": 5.3, "centre_eV": -2.28, "lower_mark_eV": -6.0, "upper_mark_eV": -0.5}}, "states_at_the_fermi_level_per_eV_per_atom": null, "mean_states_per_eV_per_atom_in_ranges_from_the_fermi_level": {"−1.5 to 0 eV": 0.74, "−0.3 to 0 eV": 0.68, "0 to 0.3 eV": 0.009, "0 to 1.5 eV": 0.016}, "shares_at_the_fermi_level_percent": {"O 2p": 82, "Cd 4d": 8, "Hg 5d": 7, "the rest": 2}, "states_at_the_fermi_level_per_eV_per_atom_of_its_element": null}, "ground_state": {"method": "r²SCAN", "program": "our DFT code", "energy_above_hull_meV_per_atom": 47, "magnetic_order": "none"}, "notes_on_the_results": {"notes": ["No value is given for the states at the Fermi level, since the states vary too steeply with energy there for an average to describe them.", "Within 1.5 eV of the Fermi level the density of states, per eV and atom and averaged over about 0.1 eV, is highest (0.99) at the lower end of that range. Within 1.5 eV of the Fermi level it is lowest (0.007) at +0.25 eV.", "The remaining notes are on the crystal's structure and ground state.", "The ground state's bands, in r²SCAN, touch or overlap only slightly, and that functional can close a real gap."]}, "run_times": {"this_property": ["Our DFT code, r²SCAN single point with density of states (10 atoms, 12×12×12 k-mesh, 21×21×21 k-mesh for the density of states): 1.7 min on 16 vCPUs (AMD EPYC)."]}}